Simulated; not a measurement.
{"formula": "Ce2HTe2F", "space_group": "P-6m2", "property": "refractive index and optical absorption", "method": {"name": "r²SCAN by independent particles, moved to HSE06's gap, without excitons, local fields, phonons or spin–orbit coupling", "program": "dft", "known_error": "In our test on PbTe, whose gap spin–orbit coupling nearly closes, this method falsely made it a solar cell of 28% efficiency."}, "notes": ["Spin–orbit coupling, which is left out, splits a partly filled f shell, and may change the gap and this spectrum markedly.", "The onsets share the error of HSE06's gap. We have no test on such magnets, and in our tests on 44 magnetic insulators of 3d metals HSE06 missed the measured gap by 0.7 eV on average.", "The remaining notes are on the crystal's structure and ground state.", "r²SCAN leaves the 4f electron of trivalent Ce at the Fermi level, which can make an insulator a metal. A partly filled 4f shell has several states in r²SCAN, and a calculation can end in one that is up to 0.1 eV per atom above the lowest.", "The ground state's two gaps alone don't show whether spin–orbit coupling has inverted the bands.", "Beside the open 4f shell of trivalent Ce, Eu or Yb, the gap in r²SCAN usually opens at the 4f levels, and was 4 to 8 times too narrow in our tests on five oxides.", "With spin–orbit coupling a gap in r²SCAN is usually too narrow, unless the bands are inverted, so it needn't be nearer the real one than the gap without.", "r²SCAN can choose the wrong magnetic order, or give one to a crystal that really has none."], "caution": "Some of these results are doubtful; see the notes after them.", "structure": {"cell": {"a": 4.234, "c": 8.892}, "sites": [["Ce", "1a", 0, 0, 0], ["Ce", "1d", "1/3", "2/3", 0.5], ["H", "1b", 0, 0, 0.5], ["Te", "2i", "2/3", "1/3", 0.2559], ["F", "1c", "1/3", "2/3", 0]], "relaxed_in": "r²SCAN", "starting_structure": "a calculated one from the Open Quantum Materials Database"}, "values": {"refractive_index_at_long_wavelengths": 2.56, "electronic_permittivity": 6.54, "refractive_index_at_589_nm": 2.78, "refractive_index_at_589_nm_by_polarisation": {"across c": 2.72, "along c": 2.89}, "birefringence_at_long_wavelengths": 0.12, "birefringence_at_589_nm": 0.175, "abbe_number": null, "onset_of_direct_absorption_at_1_per_μm_eV": 2.3, "onset_above_band_gap_eV": 0.19, "onset_of_direct_absorption_at_10_per_μm_eV": 2.4, "direct_absorption_at_589_nm_per_μm": 0, "efficiency_of_an_ideal_solar_cell_0.5_μm_thick_by_direct_absorption_percent": 12.5}, "ground_state": {"method": "r²SCAN", "program": "dft", "energy_above_hull_meV_per_atom": 14, "magnetic_order": "ferromagnetic", "kind_of_order_is_decided_in_this_method": false}, "notes_on_the_results": {"notes": ["Spin–orbit coupling takes much of r²SCAN's gap, so this spectrum, which lacks it, may be far from the real one.", "Every transition is moved up by 1.88 eV, which makes the least direct gap 2.28 eV, as in HSE06. The band gap in HSE06 is 2.11 eV, and without a phonon or the flip of a spin nothing is absorbed between the two.", "The transition across r²SCAN's least direct gap, at Γ, is weak: its Kane energy 2|p|²/m is 0.03 eV, as a mean over polarisations (0.04 across c and 0.00 along c). The first transition at that point whose mean Kane energy is 1 eV or more lies 1.53 eV higher.", "The polarisations' onsets lie close together: their spread, from where one reaches 1 per μm to where all do, is 0.06 eV.", "Up to 9 eV, the mean ε₂, smoothed by 0.1 eV, has peaks of 1.7 at 2.4 eV, 1.1 at 2.9 eV, 12 at 6.2 eV and 11 at 7.4 eV.", "The mean index doesn't rise from 656 nm to 486, where it is 2.71 and 2.49, so it has no Abbe number.", "Sunlight (AM1.5G) offers 12.2 mA/cm² above the band gap of 2.11 eV, of which a film 500 nm thick on a mirror, with no reflection at its front, absorbs 7.6 by direct transitions. With only the radiative loss of a perfect absorber with that gap, a film's efficiency would be 12.5%. That is as uncertain as the absorption near the edge.", "The shift exceeds the gap that it corrects, so the strength of the absorption near the edge is uncertain. Where that absorption is strong, the index is uncertain too, even at long wavelengths. In a magnet one shift for all transitions is crude, and those within an ion's own shell, which colour many such crystals, are missing. Its magnetic order, with its orbitals, has less symmetry than the given structure, and so adds to any difference between polarisations. Domains, or warmth, would average that part out. If p, d or f levels of Te form a band edge, spin–orbit coupling mixes them, which can brighten a weak or forbidden transition, though not one that parity forbids. r²SCAN misplaces the f levels of Ce, so the transitions from or to them are unreliable.", "The order of its spins splits polarisations that the given structure makes alike, so the spread of the onsets is unsure, and the birefringence may owe something to that order.", "The remaining notes are on the crystal's structure and ground state.", "The magnetic order is undecided, since an order that lay near or below parallel spins in rougher runs has no final run on this structure.", "A distortion to a lower symmetry shifts atoms by up to 0.02 Å, which is averaged out in the structure that is given."]}, "run_times": {"this_property": ["HSE06 single point with band energies (6 atoms, 50 k-points, bands at 6 k-points, spin-polarised): 9.0 min on 16 vCPUs (Intel Xeon).", "r²SCAN single point with independent-particle optics, 2 runs (6 atoms, 288 k-points, spin-polarised): 6.6 min (1 k-point for the optics, 33 empty bands) and 24 min (51 empty bands, k·p interpolation between the k-points) on 4 vCPUs (Intel Xeon).", "Together these used 4.5 vCPU-hours."]}}